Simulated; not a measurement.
{"film": "amorphous In–Ga–Zn oxide (In:Ga:Zn = 10:1:1)", "defect": "an oxygen vacancy", "method": "Plane-wave PAW DFT in VASP 6.6.1, with the potentials In_d, Ga_d_GW, Zn, O and H, at 450 eV, in a periodic amorphous cell of about 72 metal atoms, made self-consistent at the one k-point (¼, ¼, ¼). Each run begins with a rough one in PBEsol, which in a charged cell gives a BRMIX warning, as it starts from neutral atoms. Every run is a single point at a structure that r²SCAN relaxed in our DFT code, in a cell that a learned potential had quenched. A defect's structure is a minimum from a search about one site. It needn't be the lowest there, nor its charge the stable one. The cell has one defect for about 100 O, and a uniform background cancels any charge. Its O are matched to the perfect film's by the least movement, which also names any vacant site, and a distance from the defect is from the nearest of that site and its H. r²SCAN and LAK are meta-GGAs, and HSE06 is a screened hybrid. A hyperfine coupling, as ESR or ENDOR sees it, is between the cell's one unpaired electron and a nucleus, with the atoms at rest, scalar relativity and no spin–orbit coupling. It has an isotropic (Fermi contact) part and a dipolar one, and its principal values include both. The core's polarisation is included for O, and left out for the metals. The nuclear g-factors are 5.586 for ¹H, −0.758 for ¹⁷O, 1.231 for ¹¹⁵In, 1.344 for ⁶⁹Ga and 0.350 for ⁶⁷Zn, from PySCF's table. An atom's spin is that within its own sphere, so the atoms' spins add up to less than one, and H's small sphere holds only about 37% of a neutral H atom's. The spread is the share of the atoms over which the spin lies, by the participation ratio of their spins' sizes. The pattern's standard deviation is that in field of all the ESR lines together, resolved splittings included, from the couplings of all the cell's In, Ga and H, taken as those isotopes, over all directions, at a g of 2 and in a much greater field. It isn't one line's width, and where one nucleus gives most of it, ESR may see separate lines. In, Ga and Zn count as bonded to O within 2.65, 2.35 and 2.5 Å, and to H within 2.45, 2.2 and 2.25, and H to O within 1.3.", "film's_making": "The film is modelled by 7 cubic, periodic and stoichiometric cells of 177 atoms, with no surface and no hydrogen of their own. A learned potential cooled each from a melt, at 30 K/ps from 1,900 to 700 K, at no pressure. Most compositions were cooled more slowly, but those like this one then tend to crystallise. 1 more of this film's cells was dropped for beginning to crystallise. r²SCAN relaxed the cells to zero pressure, though a cube keeps a shear stress of about 1 GPa, and aged them: it put a vacancy (neutral, and +2) or a proton at each O, or a hydride beside each metal atom, relaxed, undid that and relaxed again, and kept any form that was over 0.04 eV lower with no O–O or metal–metal bond. A wider search can still find lower ones. A sputtered or ALD film isn't made so, and its structure may differ.", "known_errors": "Such a form is almost never the stable one, and many sites have none. Of about 2,100, 99% lay over the mean of the two neighbouring charges in HSE06, and a neutral H atom by 1.7 to 3.2 eV. In eight small radicals in r²SCAN, each element's largest principal values were on average within 3% of those of PySCF with all electrons. In another, whose spin lies in a p orbital of O, r²SCAN's isotropic part there was 50% too large, and HSE06's 4%. At a Zn with spin in its d shell, the core's term that is left out can exceed the isotropic coupling. In six defects' cells in r²SCAN, four k-points moved the largest isotropic coupling by at most 3%, though in three the gap closed, so a larger cell, which wasn't tried, might not hold the electron so. LAK's and HSE06's values are at r²SCAN's structure, and would differ at their own. No second code has repeated a film.", "lab_check": "Against the largest principal values at ten nuclei, of interstitial Zn in ZnSe, H in CaF₂, muonium in MgO and the radicals ZnH, GaO and InO, HSE06's median miss was 5%, with eight within 30%, which passes our bars of 15% and three quarters. r²SCAN's was 5%, and LAK's 6%. But the only Ga and In among them, in GaO and InO, were 46 and 68% too small in HSE06, 30 and 44% in r²SCAN, and 10 and 12% in LAK. We found no measured coupling of a vacancy, or in a film.", "series": "Hyperfine couplings: oxygen vacancies in amorphous In–Ga–Zn oxide (In:Ga:Zn = 10:1:1)", "cell": {"name": "cell 6, site 79", "atoms_with_no_defect": "In60 Ga6 Zn6 O105", "side_Å": 13.31, "film's_density_g/cm³": 6.57}, "charge": "+1", "metals_about_the_vacant_site_in_the_perfect_film": "In4", "atoms_within_4_Å_of_the_defect_or_described_below,_by_their_numbers_in_this_cell,_xyz_in_Å": "the vacant site: 0.00 0.00 0.00; In 1: -0.83 -0.82 -1.81; In 26: 2.24 0.54 0.16; In 21: -1.09 2.17 -0.19; O 143: -0.71 1.66 1.75; O 112: 1.08 2.27 -0.69; O 173: 1.62 -0.22 2.07; In 46: -0.44 -0.29 2.64; O 95: -1.36 1.25 -2.04; O 155: -2.59 -1.46 -0.82; O 125: 2.42 -1.93 -0.52; O 93: -0.02 -3.32 0.31; O 167: -2.62 -0.43 2.20; O 172: -0.59 -2.87 -2.27; O 154: 1.66 1.04 -3.37; O 89: 2.93 2.22 1.37; O 136: 3.74 0.20 -1.25; O 166: -3.67 1.51 -0.08", "about_this_form": ["In r²SCAN this form's highest filled level lies over the conduction edge or within 0.6 eV of it, so in a larger cell the band may take its electrons.", "The perfect film here is a lower form of the cell, to which the search for this defect led."], "electrons": "one more than O²⁻, OH⁻, H⁻ and H₂ need", "spin's_spread": {"r²SCAN": 0.125, "LAK": 0.092, "HSE06": 0.092}, "atom_with_the_most_spin_in_its_sphere": {"r²SCAN": "In 1", "LAK": "In 1", "HSE06": "In 1"}, "nuclei,_which_are_any_H_and_the_atoms_with_the_most_spin_or_contact_density": [{"nucleus": "¹¹⁵In of atom 1", "neighbours": "O at 2.11, 2.12, 2.13 and 2.15 Å; nearest metal In at 3.32 Å", "from_the_defect_Å": 2.16, "in_the_perfect_film": "O at 2.09, 2.11, 2.14, 2.15 and 2.29 Å; nearest metal In at 3.25 Å", "moved_from_there_Å": 0.11, "spin_in_s,_p_and_d": {"r²SCAN": "0.063 0.043 0.004", "LAK": "0.075 0.056 0.003", "HSE06": "0.076 0.045 0.005"}, "isotropic_coupling_MHz": {"r²SCAN": 1933, "LAK": 2189, "HSE06": 2160}, "principal_values_MHz": {"r²SCAN": [1887, 1889, 2024], "LAK": [2128, 2132, 2306], "HSE06": [2107, 2110, 2263]}}, {"nucleus": "¹⁷O of atom 95", "neighbours_(and_how_many_O_each_metal_has)": "Zn at 2.00 Å (4 O), In at 2.09 Å (4 O), In at 2.15 Å (4 O), In at 2.64 Å (6 O)", "from_the_defect_Å": 2.75, "in_the_perfect_film": "Zn at 1.96 Å (4 O), In at 2.15 Å (5 O), In at 2.29 Å (5 O), In at 2.59 Å (6 O)", "moved_from_there_Å": 0.23, "spin_in_s,_p_and_d": {"r²SCAN": "0.007 0.036 0.000", "LAK": "0.007 0.044 0.000", "HSE06": "0.008 0.040 0.000"}, "isotropic_coupling_MHz": {"r²SCAN": -63.2, "LAK": -67.7, "HSE06": -73.6}, "principal_values_MHz": {"r²SCAN": [-55.4, -56.4, -77.6], "LAK": [-59.5, -60.0, -83.7], "HSE06": [-64.4, -65.7, -90.7]}}, {"nucleus": "¹⁷O of atom 172", "neighbours_(and_how_many_O_each_metal_has)": "In at 2.11 Å (4 O), In at 2.18 Å (6 O), In at 2.24 Å (6 O), In at 2.49 Å (7 O)", "from_the_defect_Å": 3.71, "in_the_perfect_film": "In at 2.14 Å (5 O), In at 2.16 Å (6 O), In at 2.21 Å (6 O), In at 2.52 Å (7 O)", "moved_from_there_Å": 0.07, "spin_in_s,_p_and_d": {"r²SCAN": "0.003 0.031 0.000", "LAK": "0.003 0.036 0.000", "HSE06": "0.003 0.033 0.000"}, "isotropic_coupling_MHz": {"r²SCAN": -23.2, "LAK": -25.2, "HSE06": -25.7}, "principal_values_MHz": {"r²SCAN": [-17.1, -17.2, -35.3], "LAK": [-18.5, -18.6, -38.5], "HSE06": [-18.9, -19.1, -39.1]}}, {"nucleus": "¹¹⁵In of atom 26", "neighbours": "O at 2.09, 2.15, 2.18, 2.25 and 2.57 Å; nearest metal In at 3.20 Å", "from_the_defect_Å": 2.31, "in_the_perfect_film": "O at 2.11, 2.15, 2.19, 2.25, 2.37 and 2.49 Å; nearest metal Ga at 3.28 Å", "moved_from_there_Å": 0.2, "spin_in_s,_p_and_d": {"r²SCAN": "0.018 0.007 0.002", "LAK": "0.017 0.007 0.003", "HSE06": "0.022 0.009 0.002"}, "isotropic_coupling_MHz": {"r²SCAN": 549, "LAK": 481, "HSE06": 612}, "principal_values_MHz": {"r²SCAN": [538, 540, 569], "LAK": [468, 471, 504], "HSE06": [600, 601, 637]}}, {"nucleus": "¹¹⁵In of atom 46", "neighbours": "O at 2.13, 2.14, 2.16, 2.23 and 2.23 Å; nearest metal Zn at 3.09 Å", "from_the_defect_Å": 2.7, "in_the_perfect_film": "O at 2.15, 2.17, 2.23, 2.28, 2.30 and 2.42 Å; nearest metal Zn at 3.09 Å", "moved_from_there_Å": 0.28, "spin_in_s,_p_and_d": {"r²SCAN": "0.009 0.000 0.000", "LAK": "0.008 0.000 0.000", "HSE06": "0.011 0.001 0.000"}, "isotropic_coupling_MHz": {"r²SCAN": 291, "LAK": 226, "HSE06": 298}, "principal_values_MHz": {"r²SCAN": [289, 290, 293], "LAK": [225, 225, 228], "HSE06": [296, 297, 300]}}, {"nucleus": "¹¹⁵In of atom 21", "neighbours": "O at 2.04, 2.05, 2.09 and 2.24 Å; nearest metal Zn at 2.98 Å", "from_the_defect_Å": 2.43, "in_the_perfect_film": "O at 2.07, 2.13, 2.14, 2.15 and 2.26 Å; nearest metal Zn at 3.03 Å", "moved_from_there_Å": 0.29, "spin_in_s,_p_and_d": {"r²SCAN": "0.008 -0.001 0.000", "LAK": "0.006 -0.002 0.000", "HSE06": "0.010 0.000 0.000"}, "isotropic_coupling_MHz": {"r²SCAN": 249, "LAK": 188, "HSE06": 275}, "principal_values_MHz": {"r²SCAN": [247, 249, 251], "LAK": [185, 188, 190], "HSE06": [273, 275, 278]}}], "ESR_pattern's_standard_deviation_mT": {"whole": {"r²SCAN": 215.8, "LAK": 235.1, "HSE06": 238.4}, "without_the_nucleus_that_adds_most": {"r²SCAN": 84.7, "LAK": 68.8, "HSE06": 87.5}}, "run_times": ["r²SCAN single point with spin, and hyperfine couplings, in VASP (176 atoms): 1,827 s on 16 vCPUs (AMD EPYC).", "LAK single point with spin, and hyperfine couplings, in VASP (176 atoms): 2,367 s on 16 vCPUs (Intel Xeon).", "HSE06 single point with spin, and hyperfine couplings, in VASP (176 atoms): 4,861 s on 32 vCPUs (Intel Xeon)."]}